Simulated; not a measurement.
{"formula": "Sr0.9Ca0.1WO4", "space_group": "I4_1/a", "property": "random alloy", "of": {"alloy": "Sr1-xCaxWO4", "x": 0.1}, "method": {"name": "r²SCAN on a special quasirandom cell of 120 atoms, at 0 K and without the entropy of mixing; the gap is HSE06's without spin–orbit coupling, self-consistent on one k-point, plus what a dense mesh adds in the end members, and with degenerate band edges averaged", "program": "The DFT code, and icet 4.0 for the arrangement"}, "notes": ["A point with no name holds a band edge of an end member, and in the alloy may lie on a valley's slope.", "The gap with spin–orbit coupling is HSE06's, less the 0.05 eV that the coupling takes from the end members' gaps in r²SCAN, in proportion.", "In our tests two codes' mixing energies differed by up to 1.3 meV per atom, which here would be 0.09 eV in the interaction parameter.", "The cell holds only 2 Ca atoms, so it is a rough stand-in for a random alloy, above all for the bowing.", "The distances are means over each shared site's 8 nearest atoms.", "The formation energy is relative to fcc Ca, fcc Sr (ferromagnetic in r²SCAN, unlike the real metal; the moments lower that metal by about 8 meV per Sr atom), bcc W and O₂ molecules.", "Coordinates of k are in the reciprocal axes of the conventional cell."], "values": {"band_gap_eV": 6.03, "band_gap_with_spin_orbit_eV": 5.98, "gap_type": "direct", "valence_top_at": "Γ", "conduction_bottom_at": "Γ", "gaps_to_the_conduction_edge_at_other_points_eV": {"near k = (0.36, 0.54, 0)": 6.28}, "bowing_at_this_x_eV": 0.11, "end_members_gaps_in_this_structure_eV": {"SrWO4": 6.07, "CaWO4": 5.71}, "mixing_energy_meV_per_atom": 2.1, "interaction_parameter_eV_per_shared_site": 0.138, "formation_energy_eV_per_atom": -2.887, "density_g_per_cm3": 6.31, "volume_Å3_per_atom": 14.5, "volume_above_vegards_law_percent": 0.1, "mean_nearest_neighbour_distances_Å": {"Sr–O": 2.59, "Ca–O": 2.51}}, "structure": {"origin_choice": 2, "cell": {"a": 5.413, "c": 11.874}, "sites": [[{"Sr": 0.9, "Ca": 0.1}, "4a", 0, 0.25, 0.125], ["W", "4b", 0, 0.25, 0.625], ["O", "16f", 0.1422, 0.0144, 0.7079]], "relaxed_in": "r²SCAN", "starting_structure": "one between the relaxed SrWO4 and CaWO4, both begun in the structure of SrWO4, which is a calculated one from the Materials Project"}, "ground_state": {"method": "r²SCAN", "program": "dft", "energy_above_hull_meV_per_atom": 2}, "notes_on_the_results": {"notes": ["The structure is the supercell's average, in SrWO4's symmetry, and the atoms lie up to 0.11 Å from its sites. A learned potential took the relaxation's first steps, and DFT finished it."], "on_the_method": {"known_error": "In our tests on 35 oxides of early transition metals to which it gave over 4 eV, HSE06's gap was always wider than the measured one, mostly an edge of absorption, by 1.0 eV on average."}}, "run_times": {"this_property": ["r²SCAN single point, 4 runs (12 atoms): from 3 s (32 k-points) to 10 s (80 k-points) on 4 vCPUs (AMD EPYC), summing to 24 s.", "r²SCAN relaxation (12 atoms, 75 k-points, 5 steps): 6 s on 4 vCPUs (AMD EPYC).", "r²SCAN single point with band energies, 3 runs (12 atoms): from 6 s (75 k-points, bands at 3 k-points) to 12 s (75 k-points, bands at 49 k-points) on 4 vCPUs (AMD EPYC), summing to 24 s.", "r²SCAN+SOC single point with band energies, 2 runs (12 atoms): 7 s (32 k-points, bands at 6 k-points) and 12 s (10 k-points, bands at 2 k-points) on 4 vCPUs (AMD EPYC).", "The learned potential PET-MAD, first guess at the structure, which DFT may not use (12 atoms): 14 s on 4 vCPUs (AMD EPYC).", "r²SCAN single point, 3 runs (12 atoms): from 11 s (80 k-points) to 13 s (245 k-points) on 4 vCPUs (Intel Xeon), summing to 36 s.", "r²SCAN relaxation (12 atoms, 75 k-points, 5 steps): 15 s on 4 vCPUs (Intel Xeon).", "r²SCAN relaxation (120 atoms, 2×2×2 k-mesh, 4 steps): 2.6 min on 16 vCPUs (Intel Xeon).", "r²SCAN single point with band energies, 3 runs (12 atoms): from 6 s (10 k-points, bands at 2 k-points) to 16 s (75 k-points, bands at 80 k-points) on 4 vCPUs (Intel Xeon), summing to 29 s.", "r²SCAN single point with band energies (120 atoms, 1 k-point, bands at 5 k-points): 75 s on 16 vCPUs (Intel Xeon).", "The learned potential PET-MAD, relaxations of the shaken end members, with the choice of their supercell (120 atoms): 68 s on 4 vCPUs (AMD EPYC).", "HSE06 single point with band energies, 2 runs (12 atoms, bands at 2 k-points): 13 s (32 k-points) and 23 s (10 k-points) on 16 vCPUs (AMD EPYC).", "HSE06 single point with band energies, 2 runs (12 atoms, bands at 2 k-points): 12 s (32 k-points) and 16 s (10 k-points) on 16 vCPUs.", "icet and the learned potential PET-MAD, search for a special quasirandom structure, and its relaxation to start DFT from (120 atoms): 44 s on 4 vCPUs (AMD EPYC).", "r²SCAN+SOC single point with band energies (12 atoms, 10 k-points, bands at 2 k-points): 12 s on 4 vCPUs (Intel Xeon).", "HSE06 single point with unfolded bands (120 atoms, 1 k-point, bands at 2 k-points): 57 min on 16 vCPUs (Intel Xeon).", "Together these used 17 vCPU-hours.", "Of these, the runs added for a random alloy's supercell (methods run: r²SCAN, a learned potential, HSE06, r²SCAN+SOC) used 17 vCPU-hours.", "A calculation may also rest on runs that weren't added for it.", "Its runs, timed or not, include those on its pure end members."]}}